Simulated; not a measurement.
{"formula": "CsUTaS6", "space_group": "P312", "property": "electric field gradients and quadrupole couplings", "method": {"name": "r²SCAN+rVV10", "program": "dft", "known_error": "In our tests on 74 crystals, 83 quadrupole couplings of various elements lay typically 10% from the measured ones, and within 25% four times in five, though small ones can be far off."}, "notes": ["The gradients are for atoms at rest. Vzz is the tensor's principal value of largest size. A coupling is the size of eQVzz/h, for the isotope's tabulated quadrupole moment Q (Stone, IAEA, INDC(NDS)-0833, 2021). The gradients are calculated with harder PAW data than usual, which can change the gradients at elements other than U by about a tenth.", "Spin–orbit coupling is left out, which can move the gradients at and beside U and Ta. In our tests it moved some heavy elements' by next to nothing, and Bi's in Bi₂Se₃ by over half.", "The remaining notes are on the crystal's structure and ground state.", "The gap in r²SCAN+rVV10 is typically 20 to 30% too narrow, by our tests.", "With spin–orbit coupling a gap in r²SCAN+rVV10 is usually too narrow, so it needn't be nearer the real one than the gap without."], "values": {"sites": {"Cs": {"Vzz_1e21_V_per_m2": -6.88, "asymmetry": 0.0, "isotope": "133Cs", "quadrupole_coupling_size_MHz": 0.571, "highest_NQR_line_MHz": 0.122}, "U": {"Vzz_1e21_V_per_m2": -3.36, "asymmetry": 0.0, "Vzz_axis": "along c"}, "Ta": {"Vzz_1e21_V_per_m2": -10.5, "asymmetry": 0.0, "isotope": "181Ta", "quadrupole_coupling_size_MHz": 805, "highest_NQR_line_MHz": 173}, "S": {"Vzz_1e21_V_per_m2": 2.6, "asymmetry": 0.53, "isotope": "33S", "quadrupole_coupling_size_MHz": 4.37, "highest_NQR_line_MHz": 2.28}}}, "structure": {"cell": {"a": 6.453, "c": 7.877}, "sites": [["Cs", "1a", 0, 0, 0], ["U", "1d", "1/3", "2/3", 0.5], ["Ta", "1f", "2/3", "1/3", 0.5], ["S", "6l", 0.383, 0.0119, 0.3166]], "relaxed_in": "r²SCAN+rVV10", "starting_structure": "a calculated one from the Alexandria database"}, "ground_state": {"method": "r²SCAN+rVV10", "program": "dft", "energy_above_hull_meV_per_atom": 107, "magnetic_order": "none"}, "run_times": {"this_property": ["r²SCAN+rVV10 single point with electric field gradients (9 atoms, 180 k-points, 800 eV cutoff): 4.7 min on 4 vCPUs (Intel Xeon)."]}}